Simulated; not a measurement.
{"formula": "BiNb4Se8", "space_group": "Imm2", "property": "electric field gradients and quadrupole couplings", "method": {"name": "r²SCAN", "program": "dft", "known_error": "In our tests on 74 crystals, none a known magnet or with a U, 83 quadrupole couplings lay typically 10% from the measured ones, but small ones can be far off, and in four salts with nearly degenerate d orbitals Fe's Mössbauer splittings were mostly 1.6 to 3 times too large."}, "notes": ["The gradients are for atoms at rest. Vzz is the tensor's principal value of largest size. A coupling is the size of eQVzz/h, for the isotope's tabulated quadrupole moment Q (Stone, IAEA, INDC(NDS)-0833, 2021, and for Bi arXiv:2503.19488). A site's number counts its element's sites in the structure's order. The gradients are calculated with harder PAW data than usual, which can change the gradients at elements other than Bi by about a tenth.", "Spin–orbit coupling is left out, which can move the gradients at and beside Bi. In our tests it moved some heavy elements' by next to nothing, and Bi's in Bi₂Se₃ by over half.", "The gradients are those of the magnetic state, whose order, uneven filling of the orbitals or slight distortion can give a site a gradient or an asymmetry that the structure's symmetry forbids. Where it makes a site's atoms differ, the largest is given. An NQR line leaves out the hyperfine field of that order, which would split it."], "caution": "Some of these results are doubtful; see the notes after them.", "structure": {"cell": {"a": 7.449, "b": 7.876, "c": 10.645}, "sites": [["Bi", "2a", 0, 0, 0], ["Nb", "4c", 0.1909, 0, 0.4281], ["Nb", "4d", 0, 0.2159, 0.6248], ["Se", "4c", 0.2499, 0, 0.6652], ["Se", "4c", 0.2759, 0, 0.1645], ["Se", "4d", 0, 0.2653, 0.3913], ["Se", "4d", 0, 0.3073, 0.8801]], "relaxed_in": "r²SCAN", "starting_structure": "a calculated one from the Alexandria database"}, "values": {"sites": {"Bi": {"Vzz_1e21_V_per_m2": -9.34, "asymmetry": 0.81, "Vzz_axis": "along b", "isotope": "209Bi", "quadrupole_coupling_size_MHz": 95.3, "highest_NQR_line_MHz": 15.0}, "Nb1": {"Vzz_1e21_V_per_m2": 3.39, "asymmetry": 0.85, "isotope": "93Nb", "quadrupole_coupling_size_MHz": 26.2, "highest_NQR_line_MHz": 4.11}, "Nb2": {"Vzz_1e21_V_per_m2": -8.09, "asymmetry": 0.66, "isotope": "93Nb", "quadrupole_coupling_size_MHz": 62.6, "highest_NQR_line_MHz": 10.1}, "Se1": {"Vzz_1e21_V_per_m2": 2.94, "asymmetry": 0.88}, "Se2": {"Vzz_1e21_V_per_m2": 19.4, "asymmetry": 0.1}, "Se3": {"Vzz_1e21_V_per_m2": -2.86, "asymmetry": 0.11}, "Se4": {"Vzz_1e21_V_per_m2": 17.6, "asymmetry": 0.07}}}, "ground_state": {"method": "r²SCAN", "program": "dft", "energy_above_hull_meV_per_atom": 98, "magnetic_order": "ferromagnetic"}, "notes_on_the_results": {"notes": ["By Löwdin's projections, Bi's p orbital along the axis of Vzz holds 0.84 electrons, and the two across it 0.80 each on average. These counts move charge from anions to cations, so they compare only between sites with like neighbours, and to about 0.03 electron. In our tests an imbalance of under 0.2 electron followed the gradient poorly.", "At Nb1, Nb2, Se1, Se2, Se3 and Se4, a coarser mesh of k-points may change the gradient by up to a quarter, or by 0.04 × 10²¹ V/m² where it is small.", "Where the asymmetry is near 1, Vzz's sign and axis say little.", "The remaining notes are on the crystal's structure and ground state.", "The crystal's relaxation began in space group F-43m with 13 atoms in the primitive cell, and didn't keep that symmetry.", "DFT often gives a metal weak moments that the real one lacks, so this one's may not be real."]}, "run_times": {"this_property": ["r²SCAN single point with electric field gradients, 2 runs (13 atoms, spin-polarised, 800 eV cutoff): 2.5 min (576 k-points) and 4.5 min (300 k-points) on 16 vCPUs.", "r²SCAN single point (13 atoms, 432 k-points, spin-polarised): 2.5 min on 16 vCPUs (Intel Xeon).", "Together these used 2.5 vCPU-hours."]}}